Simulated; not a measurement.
{"formula": "PtSn2", "space_group": "Fm-3m", "property": "relaxed structure and formation energy", "method": {"name": "r²SCAN", "program": "our DFT code", "known_error": "On alloys and other crystals with few anions or none in our tests, it missed measured formation enthalpies by 0.05 eV per atom and volumes by 1.5% on average."}, "notes": ["A learned potential took the relaxation's first steps, and DFT finished it. No distortion of lower symmetry was looked for, except any that an order of spins or orbitals brings, so the crystal may be unstable against one.", "The values with spin–orbit coupling rest on a further run, with no atom moved. All the others leave it out. In our tests on six compounds, our DFT code and VASP differed by 0.01 eV per atom on average in the coupling's effect on the formation energy.", "The hull is built from a list of measured and predicted phases of these elements, in the same method. Most of those were relaxed by a learned potential and then loosely by DFT, which in a few left the potential's cell as it was.", "In our tests the cohesive energies of 22 transition metals missed by 0.4 eV per atom on average, and a compound carries its elements' errors in proportion.", "The states at the Fermi level are averaged over about 0.1 eV.", "The formation energy is relative to fcc Pt and grey Sn.", "r²SCAN puts grey tin, the reference for Sn, about 0.1 eV per atom too far below white tin, the metal (against the real difference in Mehl et al., arXiv:2010.07168). So a metal's formation energy can be about 0.1 eV too high for each Sn atom, as our fit to measured intermetallics also finds, with a wide scatter. That changes its energy above the hull only where elemental Sn is a competing phase."], "structure": {"cell": {"a": 6.48}, "sites": [["Pt", "4a", 0, 0, 0], ["Sn", "8c", 0.25, 0.25, 0.25]], "relaxed_in": "r²SCAN", "before_relaxation": {"source": "a measured one from the Crystallography Open Database", "space_group": "Fm-3m", "cell": {"a": 6.439}, "sites": [["Pt", "4a", 0, 0, 0], ["Sn", "8c", 0.25, 0.25, 0.25]]}}, "values": {"formation_energy_eV_per_atom": -0.438, "energy_above_hull_meV_per_atom": 0, "cohesive_energy_eV_per_atom": 4.51, "band_gap_eV": 0.0, "states_at_fermi_level_per_eV_per_atom": 0.3, "unenhanced_sommerfeld_coefficient_mJ_per_K2_per_mol_of_atoms": 0.71, "density_g_per_cm3": 10.56, "volume_Å3_per_atom": 22.68, "magnetic_order": "none", "formation_energy_with_spin_orbit_eV_per_atom": -0.416, "band_gap_with_spin_orbit_eV": 0.0, "states_at_fermi_level_with_spin_orbit_per_eV_per_atom": 0.32, "dimensions_of_bonding": 3, "is_polar": false, "nearest_neighbours_Å": {"Pt–Sn": 2.81}, "neighbours": {"Pt": "8 Sn at 2.81 Å [cube]", "Sn": "4 Pt at 2.81 Å and 6 Sn at 3.24 Å"}, "lowest_mixture_of_other_formulas": [{"formula": "Pt2Sn3", "space_group": "P6_3/mmc", "share_of_atoms": 0.833, "formation_energy_eV_per_atom": -0.511, "structure_is_from": "the Materials Project"}, {"formula": "Sn", "share_of_atoms": 0.167}], "energy_above_that_mixture_meV_per_atom": -12}, "measured": ["Measured at an unlisted temperature: a = 6.439 Å (Durussel et al., Journal of Alloys and Compounds 215, 175, 1994; COD 1539835). The relaxed volume is 1.9% larger.", "Measured: volume 22.19 Å³/atom (diffraction).", "Measured: volume 22.25 Å³/atom (diffraction)."], "notes_on_the_results": {"notes": ["Another structure of this formula, one built by analogy with a form of PtGe₂, in space group Pnnm, lies 25 meV per atom above the crystal.", "The relaxed crystal is itself among the listed phases, one from the Materials Project, and the Materials Project or the COD lists a sample in its space group.", "No lower state came from starting with parallel spins."]}, "run_times": {"relaxation_and_ground_state": ["Our DFT code, r²SCAN single point, 4 runs (3 atoms): from 3 s (8×8×8 k-mesh, light settings) to 9 s (8×8×8 k-mesh, spin-polarised, light settings) on 4 vCPUs (AMD EPYC), summing to 19 s.", "Our DFT code, r²SCAN relaxation, 2 runs (3 atoms): 2 s (8×8×8 k-mesh, 2 steps) and 19 s (15×15×15 k-mesh, 4 steps) on 4 vCPUs (AMD EPYC).", "Our DFT code, r²SCAN single point with band energies (3 atoms, 9×9×9 k-mesh, bands at 108 k-points): 3 s on 4 vCPUs (AMD EPYC).", "Our DFT code, r²SCAN single point with density of states (3 atoms, 2,000 k-points): 6 s on 4 vCPUs (Intel Xeon).", "Our DFT code, r²SCAN+SOC single point with density of states (3 atoms, 2,000 k-points): 6 s on 16 vCPUs (AMD EPYC).", "Together these used 4.9 vCPU-minutes."]}}